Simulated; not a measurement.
{"formula": "Ag2Zn9Al", "space_group": "P4/mmm", "property": "orbital make-up of the electronic states", "method": {"name": "r²SCAN, with Löwdin's projections of the states", "program": "our DFT code", "known_error": "In our tests on 61 crystals, our DFT code and VASP agreed within 0.05 eV on a centre and 1 point on a share nine times in ten, but another choice of orbitals often changes a share by 10 to 60% of itself, and typically moves a centre by 0.1 eV, or by 0.3 for an early metal's d and 0.7 for a metal's p."}, "notes": ["Our DFT code projects the states on free atoms' orbitals, made orthogonal by Löwdin's method, and our own script averages over energy, so counts and shares are approximate.", "A shell's centre is the mean energy of the middle 80% of its filled states, over all its element's atoms, and its marks are the means around their 10% and 90% points. Its count includes its share of the bonds, so a formally empty shell has one too.", "In our tests against measurement (in arXiv:1505.05245 and arXiv:2007.11150), r²SCAN put the d states of Zn and Cd 1.6 to 3.2 eV too high.", "Energies are from the Fermi level, and states are counted down to −12 eV, or −17 for Zn 3d and Al 3p. A shell may have gaps between its marks, so its centre is a mean and needn't be a level. Weight in a distant band can pull a mark far out, and the centre too.", "Densities of states are of both spins, and are converged to about 5%, except beside narrow peaks and in dips. Those at the Fermi level are averaged over about 0.1 eV, so beside a steep edge they take in its tail."], "caution": "Some of these results are doubtful; see the notes after them.", "values": {"filled_shells": {"Ag 4d": {"electrons_per_atom": 9.8, "centre_eV": -5.71, "lower_mark_eV": -7.3, "upper_mark_eV": -4.7}, "Zn 3d": {"electrons_per_atom": 10.0, "centre_eV": -7.98, "lower_mark_eV": -8.5, "upper_mark_eV": -7.4}, "Al 3p": {"electrons_per_atom": 3.4, "centre_eV": -4.33, "lower_mark_eV": -8.8, "upper_mark_eV": -0.9}}, "states_at_the_fermi_level_per_eV_per_atom": 0.27, "mean_states_per_eV_per_atom_in_ranges_from_the_fermi_level": {"−1.5 to 0 eV": 0.27, "−0.3 to 0 eV": 0.29, "0 to 0.3 eV": 0.28, "0 to 1.5 eV": 0.28}, "shares_at_the_fermi_level_percent": {"Al 3p": 9, "Ag 4d": 3, "Zn 3d": 2, "the rest": 86}, "states_at_the_fermi_level_per_eV_per_atom_of_its_element": {"Ag 4d": 0.051, "Zn 3d": 0.008, "Al 3p": 0.28}}, "structure": {"cell": {"a": 3.873, "c": 11.88}, "sites": [["Ag", "2g", 0, 0, 0.3311], ["Zn", "1c", 0.5, 0.5, 0], ["Zn", "2e", 0, 0.5, 0.5], ["Zn", "2h", 0.5, 0.5, 0.3354], ["Zn", "4i", 0, 0.5, 0.1631], ["Al", "1a", 0, 0, 0]], "relaxed_in": "r²SCAN", "starting_structure": "a calculated one from the Alexandria database"}, "ground_state": {"method": "r²SCAN", "program": "our DFT code", "energy_above_hull_meV_per_atom": 53, "magnetic_order": "none"}, "notes_on_the_results": {"notes": ["Within 1.5 eV of the Fermi level the density of states, per eV and atom and averaged over about 0.1 eV, is highest (0.31) at +0.35 eV. Within 1.5 eV of the Fermi level it is lowest (0.24) at −0.95 eV.", "The rest of the states lies in shells that aren't named, such as most elements' outer s, or in no orbital, as between the atoms. At the Fermi level it is so large that the named shells are a poor description. Most metals' empty p shells aren't projected on, so their neighbours' counts and shares take in part of that weight."]}, "run_times": {"this_property": ["Our DFT code, r²SCAN single point with density of states (12 atoms, 243 k-points, 1,734-point k-mesh for the density of states): 17 s on 16 vCPUs (AMD EPYC)."]}}